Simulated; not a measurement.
{"formula": "CsCu3Zn2V2O10Cl", "space_group": "C2", "property": "magnetic ordering temperature, exchange couplings and magnons", "method": {"name": "r²SCAN+U (U = 3 eV on Cu and 1 eV on V) fit to collinear orders' energies, with a classical Monte Carlo", "program": "The DFT code and UppASD 6.0.2", "known_error": "Our tests had too few crystals with such spins to give its error."}, "notes": ["These values belong to the calculated collinear order, which may well not be the real one, and another order would have others.", "The couplings are from the energies of collinear orders, with the relaxed crystal held. 21 runs were made, in cells of up to 76 atoms. The k-meshes have 9 to 18 points.", "Without a U, this fit gave KCuF₃ five times its measured temperature, so with spins on Cu its temperatures may be far too high.", "The model leaves out anisotropy, which can hold a collinear order against a small gain.", "The Curie–Weiss temperature is much rougher than an ordering temperature, and can have the wrong sign where couplings compete.", "A coupling's neighbours are the number of such pairs that an atom of its first site has, on average.", "With the same couplings, quantum spins S would have mean-field and Curie–Weiss temperatures (S + 1)/S times as large as these classical ones.", "With a U the couplings and magnons may still be too strong. Classical spins order too low, which can hide that in the temperature.", "An element's sites are numbered as they come in the structure.", "The remaining notes are on the crystal's structure and ground state.", "In our tests on ten oxides and oxychlorides of divalent Cu, the gap in r²SCAN with a U missed measured ones by 0.4 eV on average, and was from 1.0 too narrow to 0.4 too wide.", "r²SCAN+U can choose the wrong magnetic order, or give one to a crystal that really has none."], "caution": "Some of these results are doubtful; see the notes after them.", "values": {"neel_temperature_K": null, "mean_field_temperature_K": null, "curie_weiss_temperature_K": -62, "model_keeps_the_order": false, "magnon_bandwidth_meV": null, "mean_spins_with_what_they_induce_μB": {"Cu1": 1.0, "Cu2": 1.0}, "chief_couplings": [{"pair": "Cu1–Cu2", "distance_Å": 3.07, "neighbours": 2, "spins": "parallel", "J_meV": 2.1}, {"pair": "Cu1–Cu2", "distance_Å": 3.27, "neighbours": 2, "spins": "opposed", "J_meV": -9.1}, {"pair": "Cu1–Cu2", "distance_Å": 5.51, "neighbours": 2, "spins": "opposed", "J_meV": -0.41}, {"pair": "Cu1–Cu2", "distance_Å": 5.55, "neighbours": 2, "spins": "parallel", "J_meV": -0.28}, {"pair": "Cu2–Cu2", "distance_Å": 3.2, "neighbours": 2, "spins": "opposed", "J_meV": -3.3}, {"pair": "Cu2–Cu2", "distance_Å": 5.32, "neighbours": 1, "spins": "parallel", "J_meV": -0.4}, {"pair": "Cu2–Cu2", "distance_Å": 5.62, "neighbours": 1, "spins": "parallel", "J_meV": -0.26}, {"pair": "Cu2–Cu2", "distance_Å": 6.34, "neighbours": 2, "spins": "opposed", "J_meV": -0.14}, {"pair": "Cu2–Cu2", "distance_Å": 6.4, "neighbours": 2, "spins": "parallel", "J_meV": -0.17}, {"pair": "Cu1–Cu1", "distance_Å": 6.34, "neighbours": 4, "spins": "opposed", "J_meV": -0.26}, {"pair": "Cu1–Cu1", "distance_Å": 8.48, "neighbours": 2, "spins": "parallel", "J_meV": -0.4}]}, "structure": {"cell": {"a": 10.939, "b": 6.402, "c": 8.48, "beta": 90.09}, "sites": [["Cs", "2a", 0, 0, 0], ["Cu", "2b", 0, 0.5259, 0.5], ["Cu", "4c", 0.2429, 0.7657, 0.4997], ["Zn", "4c", 0.1671, 0.5073, 0.2258], ["V", "4c", 0.1683, 0.5078, 0.8017], ["O", "4c", 0.0176, 0.5047, 0.7395], ["O", "4c", 0.1678, 0.5086, 0.4632], ["O", "4c", 0.1706, 0.5082, 0.9985], ["O", "4c", 0.2408, 0.7329, 0.7369], ["O", "4c", 0.2449, 0.2867, 0.7374], ["Cl", "2b", 0, 0.9528, 0.5]], "relaxed_in": "r²SCAN+U (U = 3 eV on Cu and 1 eV on V)", "starting_structure": "a calculated one from the Open Quantum Materials Database"}, "ground_state": {"method": "r²SCAN+U", "program": "dft", "energy_above_hull_meV_per_atom": 11, "magnetic_order": "antiferromagnetic"}, "notes_on_the_results": {"notes": ["They are fitted to E = −Σ J e·e over pairs of unit vectors, so a positive J favours parallel spins. There are 13 couplings, out to 8.5 Å, which take in those of longer bonds. Of the couplings, 2 are too small to tell from none, and taken as none. The fit misses the energies by 0.05 meV per spin, where those energies span 18 meV per spin.", "All of one atom's couplings add up to: Cu1 +23.0, Cu2 +17.3 meV. In such a sum each counts as positive where it favours this order. In the model, parallel spins lie 18 meV per spin above this order, with the structure held.", "Cooled in UppASD, the model ends in another collinear order, 0.26 meV per spin below this order. That gain is 2.7% of the cooled state's energy. In that state the Cu1–Cu1 pairs at 8.48 Å that are parallel in this order have a mean cosine of −1.00.", "In a classical Monte Carlo (UppASD) the cooled state orders at 34 K, against 78 K in mean field. Since that state isn't the collinear order that was calculated, neither of its temperatures is given as a value. In one direction its order has next to no stiffness, since its layers or chains are hardly coupled or since couplings cancel, and a lone layer or chain of such spins never quite orders. So the Monte Carlo's figure is only an estimate: the temperature at which the order spreads across the finite sample that was simulated, or across one of its layers. Whether and where the real crystal orders would depend on its anisotropy and on quantum fluctuations, which are left out.", "The remaining notes are on the crystal's structure and ground state.", "The crystal's relaxation began in space group P-3m1 with 19 atoms in the primitive cell, and didn't keep that symmetry."]}, "run_times": {"this_property": ["r²SCAN+U single point, 21 runs (spin-polarised): from 19 s (38 atoms, 18 k-points) to 2.0 min (76 atoms, 12 k-points) on 16 vCPUs, summing to 22 min.", "UppASD, classical Heisenberg Monte Carlo temperature scan with the model's ground state (6 spins and 38 couplings per cell, supercells of some thousands of spins): 37 s on 16 vCPUs (AMD EPYC).", "Together these used 5.9 vCPU-hours."]}}